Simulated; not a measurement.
{"formula": "ScAgInSn", "space_group": "Pmmm", "property": "Bader charges", "method": {"name": "r²SCAN, with Bader's analysis of the density", "program": "our DFT code", "known_error": "In our tests on over 100 crystals, our DFT code's and VASP's mean charges of an element differed by 0.01 e in the median, and by about 0.3 e at most, in perchlorates, where our DFT code's match a calculation with all the electrons."}, "notes": ["A Bader charge is not an oxidation state: in a salt it's usually smaller, and in an alloy it also counts how the atoms share the space.", "Our own script averages the atoms' charges, and gives any maximum of the density on a bond between two like atoms of a non-metal or metalloid to those atoms.", "Electrons between the atoms, as in an electride, count as an atom's unless the density has a maximum there.", "The values leave out spin–orbit coupling.", "The remaining notes are on the crystal's structure and ground state.", "r²SCAN puts grey tin, the reference for Sn, about 0.1 eV per atom too far below white tin, the metal (against the real difference in Mehl et al., arXiv:2010.07168). So a metal's formation energy can be about 0.1 eV too high for each Sn atom, as our fit to measured intermetallics also finds, with a wide scatter. That changes its energy above the hull only where elemental Sn is a competing phase."], "values": {"mean_charges_e": {"Sc": 1.43, "Ag": -0.55, "In": -0.2, "Sn": -0.68}, "mean_basin_volumes_Å3": {"Sc": 12.4, "Ag": 22.0, "In": 23.3, "Sn": 27.0}}, "structure": {"cell": {"a": 4.246, "b": 4.33, "c": 4.607}, "sites": [["Sc", "1a", 0, 0, 0], ["Ag", "1g", 0, 0.5, 0.5], ["In", "1d", 0.5, 0, 0.5], ["Sn", "1f", 0.5, 0.5, 0]], "relaxed_in": "r²SCAN", "starting_structure": "a calculated one from the Alexandria database"}, "ground_state": {"method": "r²SCAN", "program": "our DFT code", "energy_above_hull_meV_per_atom": 17, "magnetic_order": "none"}, "run_times": {"this_property": ["Our DFT code, r²SCAN single point with Bader charges (4 atoms, 2,420 k-points): 31 s on 4 vCPUs (AMD EPYC)."]}}